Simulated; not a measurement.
{"formula": "ZrTiCo", "space_group": "P2_1/m", "property": "Bader charges", "method": {"name": "r²SCAN, with Bader's analysis of the density", "program": "our DFT code", "known_error": "In our tests on over 100 crystals, our DFT code's and VASP's mean charges of an element differed by 0.01 e in the median, and by about 0.3 e at most, in perchlorates, where our DFT code's match a calculation with all the electrons."}, "notes": ["A Bader charge is not an oxidation state: in a salt it's usually smaller, and in an alloy it also counts how the atoms share the space.", "Our own script averages the atoms' charges, and gives any maximum of the density on a bond between two like atoms of a non-metal or metalloid to those atoms.", "Electrons between the atoms, as in an electride, count as an atom's unless the density has a maximum there.", "The remaining notes are on the crystal's structure and ground state.", "r²SCAN puts the magnetic metals Cr, Fe and Co too low in energy beside many of their compounds, so one that has been made can seem unstable, most of all where that element is among its competing phases."], "structure": {"cell": {"a": 5.117, "b": 3.926, "c": 5.35, "beta": 107.56}, "sites": [["Zr", "2e", 0.0718, 0.25, 0.2665], ["Ti", "2e", 0.4507, 0.25, 0.8149], ["Co", "2e", 0.6394, 0.25, 0.4383]], "relaxed_in": "r²SCAN", "starting_structure": "a calculated one from the Alexandria database"}, "values": {"mean_charges_e": {"Zr": 1.15, "Ti": 0.71, "Co": -1.86}, "mean_basin_volumes_Å3": {"Zr": 17.5, "Ti": 14.2, "Co": 19.5}}, "ground_state": {"method": "r²SCAN", "program": "our DFT code", "energy_above_hull_meV_per_atom": 147, "magnetic_order": "none"}, "notes_on_the_results": {"notes": ["The remaining notes are on the crystal's structure and ground state.", "Another structure of this formula, one from Alexandria in space group Imma, lies 84 meV per atom below the crystal."]}, "run_times": {"this_property": ["Our DFT code, r²SCAN single point with Bader charges (6 atoms, 864 k-points): 57 s on 4 vCPUs (Intel Xeon)."]}}